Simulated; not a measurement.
{"formula": "Ti2Ta4Nb", "space_group": "P-1", "property": "plasma frequency and Fermi velocity", "method": {"name": "r²SCAN", "program": "The DFT code and BoltzTraP2 26.3.1", "known_error": "In our tests on 28 metals, its plasma frequencies missed the measured ones by 13% in the median and were mostly too high, most of all in the magnets Fe and FeSn, at 1.7 and 2.6 times the measured."}, "notes": ["BoltzTraP2 interpolated the bands from 7456 irreducible k-points. The sums over the Fermi surface are at 300 K, without spin–orbit coupling. The plasma frequency is Drude's, unscreened. All electrons are taken to have one mean free path λ, which isn't calculated. Correlations that make electrons heavier are left out."], "values": {"plasma_frequency_eV": 4.52, "rms_fermi_velocity_1e5_m_per_s": 3.3, "resistivity_times_mean_free_path_1e-16_ohm_m2": 8.74, "lowest_plasma_frequency_eV": 4.37, "highest_plasma_frequency_eV": 4.71, "resistivity_times_mean_free_path_along_best_axis_1e-16_ohm_m2": 8.19, "resistivity_times_mean_free_path_along_worst_axis_1e-16_ohm_m2": 9.39}, "structure": {"cell": {"a": 2.85, "b": 7.133, "c": 7.194, "alpha": 118.89, "beta": 97.57, "gamma": 96.03}, "sites": [["Ti", "2i", 0.5014, 0.7199, 0.5707], ["Ta", "2i", 0.1396, 0.5711, 0.8543], ["Ta", "2i", 0.2561, 0.1388, 0.7162], ["Nb", "1a", 0, 0, 0]], "relaxed_in": "r²SCAN", "starting_structure": "a calculated one from the Alexandria database"}, "ground_state": {"method": "r²SCAN", "program": "dft", "energy_above_hull_meV_per_atom": 44, "magnetic_order": "none"}, "notes_on_the_results": {"notes": ["The plasma frequency is 4.71 eV at 13° from [1−11], 4.47 at 16° from [1−1−1] and 4.37 at 33° from the normal to the bc plane, with a root mean square of 4.52. On their own k-mesh, these sums have 1.27 states per eV and atom at the Fermi level.", "The resistivity times λ is 8.19 × 10⁻¹⁶ Ω m² at 15° from [1−11], 8.71 at 21° from [1−1−1] and 9.39 at 35° from [111], with a harmonic mean of 8.74."]}, "run_times": {"this_property": ["r²SCAN single point with band energies, 12 runs (7 atoms, 420 k-points): from 14 s (bands at 320 k-points) to 26 s (bands at 1,491 k-points) on 16 vCPUs, summing to 4.1 min.", "BoltzTraP2, band interpolation and Boltzmann transport, 3 runs (7 atoms, 10 bands): from 8 s (338 irreducible k-points) to 41 s (2,705 irreducible k-points) on 4 vCPUs (AMD EPYC), summing to 57 s.", "BoltzTraP2, band interpolation and Boltzmann transport (7 atoms, 10 bands, 7,456 irreducible k-points): 3.5 min on 32 vCPUs (AMD EPYC).", "Together these used 3.0 vCPU-hours."]}}